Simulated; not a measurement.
{"formula": "TaNb12In3", "space_group": "Pmmm", "property": "relaxed structure and formation energy", "method": {"name": "r²SCAN", "program": "dft", "known_error": "On alloys and other crystals with few anions or none in our tests, it missed measured formation enthalpies by 0.05 eV per atom and volumes by 1.5% on average. Its competing phases and elements may have used any of our builds. Put on one zero, their energies agreed within 0.13 meV per atom in nine of ten, but about one magnetic run in fifty ended in another state."}, "notes": ["A learned potential took the relaxation's first steps, and DFT finished it. No distortion of lower symmetry was looked for, except any that an order of spins or orbitals brings, so the crystal may be unstable against one.", "The values with spin–orbit coupling rest on a further run, with no atom moved. All the others leave it out.", "The hull is built from a list of measured and predicted phases of these elements, in the same method. Most of those were relaxed by a learned potential and then loosely by DFT, which in a few left the potential's cell as it was.", "In our tests the cohesive energies of 22 transition metals missed by 0.4 eV per atom on average, and a compound carries its elements' errors in proportion.", "The states at the Fermi level are averaged over about 0.1 eV.", "A label such as Nb1 counts that element's sites, in the structure's order.", "The formation energy is relative to bcc Ta, bcc Nb and tetragonal In.", "Our list of phases has no other structure of this formula, so none was compared."], "values": {"formation_energy_eV_per_atom": -0.071, "energy_above_hull_meV_per_atom": 4, "cohesive_energy_eV_per_atom": 5.84, "band_gap_eV": 0.0, "states_at_fermi_level_per_eV_per_atom": 1.08, "unenhanced_sommerfeld_coefficient_mJ_per_K2_per_mol_of_atoms": 2.54, "density_g_per_cm3": 9.15, "volume_Å3_per_atom": 18.6, "magnetic_order": "none", "formation_energy_with_spin_orbit_eV_per_atom": -0.074, "band_gap_with_spin_orbit_eV": 0.0, "states_at_fermi_level_with_spin_orbit_per_eV_per_atom": 1.07, "dimensions_of_bonding": 3, "is_polar": false, "nearest_neighbours_Å": {"Nb–Nb": 2.55, "Ta–Nb": 2.91, "Nb–In": 2.96}, "neighbours": {"Ta": "12 Nb (4 at 2.91, 4 at 2.94 and 4 at 2.95 Å) [distorted icosahedron]", "Nb1 and Nb3": "10 Nb (2 at 2.55 to 2.73 and 8 at 3.21 to 3.26 Å), 2 Ta at 2.94 to 2.95 Å and 2 In at 2.97 to 2.99 Å", "Nb2 and Nb4": "10 Nb (2 at 2.61 to 2.67 and 8 at 3.24 to 3.29 Å) and 4 In at 2.96 to 2.97 Å", "Nb5": "10 Nb (2 at 2.59 to 2.74 and 8 at 3.21 to 3.29 Å), 1 Ta at 2.91 Å and 3 In (2 at 2.97 and 1 at 2.98 Å)", "In1 and In2": "12 Nb at 2.96 to 2.99 Å [icosahedron]"}, "lowest_mixture_of_other_formulas": [{"formula": "Nb3In", "space_group": "P4/mmm", "share_of_atoms": 0.5, "formation_energy_eV_per_atom": -0.085, "structure_is_from": "Alexandria"}, {"formula": "TaNb6In", "space_group": "Pm-3", "share_of_atoms": 0.5, "formation_energy_eV_per_atom": -0.064, "structure_is_from": "OQMD"}], "energy_above_that_mixture_meV_per_atom": 4}, "structure": {"cell": {"a": 5.279, "b": 5.327, "c": 10.583}, "sites": [["Ta", "1a", 0, 0, 0], ["Nb", "2k", 0.2417, 0.5, 0], ["Nb", "2l", 0.2473, 0.5, 0.5], ["Nb", "2s", 0.5, 0, 0.1215], ["Nb", "2s", 0.5, 0, 0.3742], ["Nb", "4u", 0, 0.2428, 0.2461], ["In", "1c", 0, 0, 0.5], ["In", "2t", 0.5, 0.5, 0.2497]], "relaxed_in": "r²SCAN", "before_relaxation": {"source": "a calculated one from the Alexandria database", "space_group": "Pmmm", "cell": {"a": 5.317, "b": 5.351, "c": 10.606}, "sites": [["Ta", "1a", 0, 0, 0], ["Nb", "2k", 0.2432, 0.5, 0], ["Nb", "2l", 0.2472, 0.5, 0.5], ["Nb", "2s", 0.5, 0, 0.1221], ["Nb", "2s", 0.5, 0, 0.375], ["Nb", "4u", 0, 0.2444, 0.2458], ["In", "1c", 0, 0, 0.5], ["In", "2t", 0.5, 0.5, 0.2499]]}}, "notes_on_the_results": {"notes": ["The relaxed crystal is itself among the listed phases, one from Alexandria.", "No lower state came from starting with parallel or opposed spins."]}, "run_times": {"relaxation_and_ground_state": ["The learned potential PET-MAD, first guess at the structure, which DFT may not use (16 atoms): 17 s on 4 vCPUs (AMD EPYC).", "r²SCAN single point, 18 runs (16 atoms): from 15 s (36 k-points, spin-polarised) to 91 s (120 k-points, spin-polarised, light settings) on 4 vCPUs, summing to 12 min.", "r²SCAN single point, 2 runs (16 atoms, 120 k-points, spin-polarised, light settings): 18 to 28 s each on 16 vCPUs.", "r²SCAN single point (16 atoms, 120 k-points, spin-polarised, light settings): 4 s on one H100 GPU.", "r²SCAN relaxation (16 atoms, 144 k-points, 6 steps): 1.7 min on 4 vCPUs (Intel Xeon Platinum 8259CL).", "r²SCAN single point with band energies (16 atoms, 144 k-points, bands at 162 k-points): 3 s on one H100 GPU.", "r²SCAN single point with density of states (16 atoms, 64 k-points, 512-point k-mesh for the density of states): 48 s on 4 vCPUs (Intel Xeon 6975P-C).", "r²SCAN+SOC single point with density of states (16 atoms, 64 k-points, 512-point k-mesh for the density of states): 85 s on 16 vCPUs (Intel Xeon Platinum 8175M).", "Together these used 93 vCPU-minutes and 7 s of an H100."]}}